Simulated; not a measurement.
{"material": "amorphous Y₂O₃ on GaP", "family": "amorphous insulators on silicon, germanium and other cubic channels", "design": {"channel": "GaP", "host": "Y", "guest": null, "share": 0.2, "nitrogen": 0}, "what": "one periodic stack of amorphous Y₂O₃ and GaP(001), with two interfaces", "formula": "Ga48Y46O81P40", "method": "A stack is periodic, with two abrupt interfaces on GaP(001), and has no native oxide, interlayer, hydrogen or fixed charge. Both of the channel's faces end in Ga. The insulator has just enough extra anions to take the electrons of the faces' cut bonds. The insulator was melted and quenched between the faces by the learned potential PET-MAD, with every mass set to 25 u, under restraints that keep the channel whole, its back bonds free of anions, the anions apart and the film unpolarised. Then r²SCAN relaxed it for up to about eight steps at one k-point, with the channel's inner planes held, and lined up the two sides by the potentials at their atoms. The insulator's edges are medians over 6 cells of the glass alone, which PET-MAD quenched and r²SCAN relaxed. They are from PBE0 with 1/ε∞ of exact exchange, in one snapshot of PET-MAD's zero-point and 300 K vibrations. The channel's edges are HSE06's at r²SCAN's lattice, with the valence edge raised as spin–orbit coupling raises r²SCAN's. The code is our DFT code, but for the channel's lattice and spin–orbit shift and the glass's ε∞, which are VASP's.", "check_against_measurements": {"summary": "This method failed its check, against internal photoemission from one group on 12 channels and photoemission from seven groups on silicon. Between channels, a change in the insulator's conduction edge over the channel's valence edge was 0.68 eV off (root mean square), where 0.5 was allowed and predicting no change gives 0.70. A change of insulator was 0.69 eV off for electrons, against 0.64, and 0.87 for holes, against 0.92. Without silica, both were about twice as far off as predicting no change. Against internal photoemission, the conduction edges of insulators other than silica lay 0.5 eV too low on silicon, on average, and 0.5 eV too high on germanium. Barriers for holes were 0.7 eV too high on average, and Al₂O₃'s and HfO₂'s on silicon 0.9 to 2.3 eV too high. Nine of the alloy channels weren't compared, SiGe among them. The channel's gap, which the barrier for electrons subtracts, is unchecked, as are the density, the permittivity and the bonds.", "properties": {}}, "caveats": ["The potential feels no long-range field, and it sets where the ions near the interface end up, and so the interface's dipole. Melting eight pairs again in r²SCAN moved their mean barriers by up to 0.7 eV, and the standard errors leave that out.", "A stack has a gap if r²SCAN gives it over 0.3 eV at its one k-point. The others are averaged in, and the mean is unsound if they are the majority.", "By our own rule, a cell is partly crystallised if its cations' strongest Bragg peak is over half a perfect crystal's. Glassy ones have 0.15 to 0.4 of it, and some lie between.", "The hybrid's gaps of these glasses can miss those of real films by about 2 eV either way. Silica's is 9.9 eV against a measured 8.9 (Afanas'ev and Stesmans, 2000)."], "this_stack": {"electron_barrier_ev": 0.734, "hole_barrier_ev": 2.493, "r2scan_gap_at_one_k_point_ev": 2.027}, "mean_of_all_stacks": {"electron_barrier_ev": 0.975, "hole_barrier_ev": 2.251, "percent_with_a_gap": 100.0}, "partly_crystallised": false, "strongest_bragg_peak_of_the_cations": 0.227, "mean_atom_of_the_channel_faces": {"bonds_to_insulator_anions": 2.125, "bonds_to_insulator_cations": 0.062, "bonds_along_the_face": 0.0, "share_with_under_four_bonds": 0.062}, "largest_force_left_ev_angstrom": 0.126, "quench_ps": 13.8, "structure_from_learned_potential": {"lattice_angstrom": [[10.9, 0.0, 0.0], [0.0, 10.9, 0.0], [0.0, 0.0, 32.469]], "sites_fractional": [["Ga", 0.9915, 0.012, 0.4175], ["Ga", 0.2823, 0.2513, 0.4273], ["Ga", 0.0273, 0.5042, 0.428], ["Ga", 0.2705, 0.7056, 0.4338], ["Ga", 0.4659, 0.9652, 0.4254], ["Ga", 0.7674, 0.2776, 0.4126], ["Ga", 0.4928, 0.481, 0.4167], ["Ga", 0.7536, 0.7932, 0.4226], ["P", 0.135, 0.3698, 0.383], ["P", 0.3729, 0.1141, 0.3817], ["P", 0.1307, 0.8754, 0.3844], ["P", 0.374, 0.6184, 0.3777], ["P", 0.6217, 0.3722, 0.3741], ["P", 0.8787, 0.1353, 0.3737], ["P", 0.6168, 0.8838, 0.3785], ["P", 0.8743, 0.6342, 0.3856], ["Ga", 0.0089, 0.2572, 0.3351], ["Ga", 0.2425, 0.9969, 0.338], ["Ga", 0.0023, 0.7568, 0.3403], ["Ga", 0.2482, 0.4973, 0.3364], ["Ga", 0.4959, 0.2417, 0.336], ["Ga", 0.7494, 0.0026, 0.3351], ["Ga", 0.4987, 0.7485, 0.3365], ["Ga", 0.7539, 0.5087, 0.3378], ["P", 0.125, 0.125, 0.2937], ["P", 0.375, 0.375, 0.2937], ["P", 0.125, 0.625, 0.2937], ["P", 0.375, 0.875, 0.2937], ["P", 0.625, 0.125, 0.2937], ["P", 0.875, 0.375, 0.2937], ["P", 0.625, 0.625, 0.2937], ["P", 0.875, 0.875, 0.2937], ["Ga", 0.0, 0.0, 0.2518], ["Ga", 0.25, 0.25, 0.2518], ["Ga", 0.0, 0.5, 0.2518], ["Ga", 0.25, 0.75, 0.2518], ["Ga", 0.5, 0.0, 0.2518], ["Ga", 0.75, 0.25, 0.2518], ["Ga", 0.5, 0.5, 0.2518], ["Ga", 0.75, 0.75, 0.2518], ["P", 0.125, 0.375, 0.2098], ["P", 0.375, 0.125, 0.2098], ["P", 0.125, 0.875, 0.2098], ["P", 0.375, 0.625, 0.2098], ["P", 0.625, 0.375, 0.2098], ["P", 0.875, 0.125, 0.2098], ["P", 0.625, 0.875, 0.2098], ["P", 0.875, 0.625, 0.2098], ["Ga", 0.0, 0.25, 0.1679], ["Ga", 0.25, 0.0, 0.1679], ["Ga", 0.0, 0.75, 0.1679], ["Ga", 0.25, 0.5, 0.1679], ["Ga", 0.5, 0.25, 0.1679], ["Ga", 0.75, 0.0, 0.1679], ["Ga", 0.5, 0.75, 0.1679], ["Ga", 0.75, 0.5, 0.1679], ["P", 0.125, 0.125, 0.1259], ["P", 0.375, 0.375, 0.1259], ["P", 0.125, 0.625, 0.1259], ["P", 0.375, 0.875, 0.1259], ["P", 0.625, 0.125, 0.1259], ["P", 0.875, 0.375, 0.1259], ["P", 0.625, 0.625, 0.1259], ["P", 0.875, 0.875, 0.1259], ["Ga", 0.9999, 0.9995, 0.0846], ["Ga", 0.255, 0.2478, 0.0826], ["Ga", 0.0053, 0.4923, 0.0832], ["Ga", 0.2516, 0.7503, 0.0864], ["Ga", 0.5022, 0.0041, 0.0808], ["Ga", 0.7517, 0.2505, 0.084], ["Ga", 0.5019, 0.5001, 0.0847], ["Ga", 0.7494, 0.7544, 0.0814], ["P", 0.1341, 0.3696, 0.0389], ["P", 0.3811, 0.1335, 0.0359], ["P", 0.1308, 0.8746, 0.0454], ["P", 0.3817, 0.6349, 0.0461], ["P", 0.6252, 0.3753, 0.042], ["P", 0.8913, 0.1389, 0.0416], ["P", 0.6224, 0.8804, 0.0351], ["P", 0.8899, 0.6272, 0.0419], ["Ga", 0.047, 0.225, 0.9917], ["Ga", 0.2504, 0.9952, 0.0008], ["Ga", 0.0465, 0.7251, 0.0028], ["Ga", 0.2665, 0.5079, 0.0047], ["Ga", 0.4846, 0.2847, 0.9929], ["Ga", 0.7633, 0.0139, 0.0044], ["Ga", 0.4782, 0.7503, 0.9929], ["Ga", 0.7403, 0.5229, 0.0064], ["Y", 0.6918, 0.9059, 0.6623], ["O", 0.2622, 0.2122, 0.4845], ["Y", 0.5822, 0.8095, 0.8588], ["O", 0.57, 0.4225, 0.7072], ["O", 0.828, 0.4098, 0.5222], ["O", 0.7685, 0.1873, 0.4606], ["Y", 0.1392, 0.0799, 0.5313], ["Y", 0.3501, 0.3555, 0.5977], ["O", 0.0674, 0.3424, 0.8422], ["O", 0.3303, 0.6415, 0.6973], ["O", 0.3429, 0.8746, 0.975], ["O", 0.9056, 0.1095, 0.8742], ["O", 0.0694, 0.4334, 0.4817], ["O", 0.5182, 0.8177, 0.5512], ["O", 0.0525, 0.5749, 0.6923], ["Y", 0.9779, 0.786, 0.7279], ["O", 0.7428, 0.1464, 0.7911], ["O", 0.104, 0.6599, 0.444], ["Y", 0.3994, 0.9181, 0.5911], ["O", 0.1235, 0.0814, 0.9726], ["O", 0.4938, 0.041, 0.8581], ["Y", 0.5071, 0.5649, 0.6676], ["O", 0.1814, 0.8299, 0.7273], ["O", 0.2673, 0.832, 0.6324], ["O", 0.3194, 0.5003, 0.7926], ["O", 0.0027, 0.0101, 0.7076], ["O", 0.685, 0.5085, 0.6313], ["Y", 0.7749, 0.5574, 0.481], ["Y", 0.7125, 0.7643, 0.553], ["Y", 0.5555, 0.5178, 0.94], ["O", 0.5972, 0.1549, 0.7241], ["Y", 0.8452, 0.125, 0.5864], ["O", 0.5341, 0.4702, 0.8751], ["O", 0.7823, 0.7807, 0.6168], ["Y", 0.9346, 0.4723, 0.743], ["Y", 0.4961, 0.7034, 0.4921], ["O", 0.009, 0.5949, 0.6019], ["O", 0.5912, 0.5641, 0.4525], ["Y", 0.4619, 0.176, 0.516], ["O", 0.1108, 0.8781, 0.5322], ["O", 0.6579, 0.1717, 0.5433], ["O", 0.87, 0.9078, 0.4442], ["Y", 0.9455, 0.2673, 0.4806], ["Y", 0.7231, 0.0192, 0.4911], ["O", 0.1859, 0.3877, 0.5622], ["O", 0.8225, 0.6455, 0.7187], ["O", 0.8036, 0.0537, 0.9527], ["O", 0.9142, 0.5719, 0.8739], ["O", 0.4847, 0.8958, 0.7559], ["O", 0.0127, 0.796, 0.6527], ["O", 0.6861, 0.8982, 0.8104], ["O", 0.8192, 0.316, 0.7146], ["O", 0.4998, 0.2631, 0.8047], ["Y", 0.2346, 0.3128, 0.8044], ["O", 0.3921, 0.3728, 0.4457], ["O", 0.4291, 0.6725, 0.9428], ["O", 0.3215, 0.6153, 0.4827], ["O", 0.0182, 0.8747, 0.7946], ["Y", 0.1217, 0.9682, 0.6577], ["O", 0.9855, 0.7978, 0.9561], ["O", 0.9893, 0.213, 0.5436], ["Y", 0.7187, 0.5214, 0.8485], ["O", 0.7694, 0.4715, 0.9519], ["Y", 0.5055, 0.2684, 0.8712], ["Y", 0.0149, 0.8027, 0.4807], ["Y", 0.2525, 0.7514, 0.9259], ["O", 0.0308, 0.6316, 0.7779], ["O", 0.3346, 0.0884, 0.5615], ["Y", 0.2667, 0.4301, 0.5003], ["O", 0.895, 0.7007, 0.5207], ["Y", 0.7006, 0.3161, 0.6599], ["O", 0.7763, 0.9046, 0.7246], ["O", 0.5038, 0.2758, 0.6347], ["O", 0.7318, 0.3169, 0.871], ["O", 0.9014, 0.8355, 0.876], ["O", 0.5735, 0.2762, 0.9437], ["O", 0.571, 0.7485, 0.6899], ["O", 0.1198, 0.3889, 0.754], ["O", 0.9752, 0.1249, 0.7821], ["O", 0.1869, 0.61, 0.8781], ["O", 0.5964, 0.6551, 0.8136], ["Y", 0.3093, 0.9715, 0.8519], ["O", 0.307, 0.3587, 0.871], ["Y", 0.1359, 0.0188, 0.7582], ["Y", 0.8373, 0.1104, 0.7264], ["O", 0.6459, 0.583, 0.5341], ["Y", 0.6391, 0.3316, 0.7605], ["Y", 0.8679, 0.9781, 0.8229], ["O", 0.261, 0.1005, 0.804], ["Y", 0.665, 0.3955, 0.562], ["O", 0.3836, 0.8338, 0.4499], ["Y", 0.2035, 0.572, 0.7446], ["Y", 0.8616, 0.6192, 0.6502], ["Y", 0.4549, 0.1381, 0.6798], ["Y", 0.1236, 0.4183, 0.8967], ["O", 0.4537, 0.3655, 0.5416], ["O", 0.3812, 0.7813, 0.8604], ["O", 0.4994, 0.9676, 0.6478], ["O", 0.0366, 0.0766, 0.4688], ["Y", 0.8467, 0.6771, 0.9243], ["O", 0.8184, 0.946, 0.5485], ["O", 0.0309, 0.0196, 0.5995], ["Y", 0.7926, 0.2604, 0.93], ["O", 0.1611, 0.6178, 0.9754], ["O", 0.6707, 0.6735, 0.8975], ["Y", 0.9879, 0.4203, 0.5653], ["Y", 0.6498, 0.7649, 0.7545], ["Y", 0.3794, 0.5704, 0.8478], ["Y", 0.9872, 0.9795, 0.9199], ["O", 0.2792, 0.0523, 0.6964], ["O", 0.8637, 0.4079, 0.4365], ["Y", 0.9793, 0.8268, 0.5822], ["O", 0.1662, 0.912, 0.8937], ["O", 0.7653, 0.0986, 0.6517], ["Y", 0.5596, 0.0596, 0.7891], ["O", 0.3489, 0.5299, 0.624], ["O", 0.6313, 0.6449, 0.9885], ["O", 0.8291, 0.325, 0.6034], ["O", 0.9969, 0.3009, 0.9435], ["O", 0.5313, 0.0395, 0.4719], ["Y", 0.3743, 0.8426, 0.7018], ["Y", 0.0326, 0.7089, 0.8399], ["Y", 0.1812, 0.6434, 0.6441], ["O", 0.7974, 0.4278, 0.7937], ["O", 0.6843, 0.7915, 0.477], ["O", 0.3855, 0.4184, 0.9752], ["Y", 0.8906, 0.2599, 0.8264]]}, "structure_after_r2scan": {"lattice_angstrom": [[10.9, 0.0, 0.0], [0.0, 10.9, 0.0], [0.0, 0.0, 32.469]], "sites_fractional": [["Ga", 0.9878, 0.0051, 0.4174], ["Ga", 0.2807, 0.2438, 0.4269], ["Ga", 0.023, 0.4957, 0.4275], ["Ga", 0.2639, 0.6977, 0.4334], ["Ga", 0.4632, 0.9565, 0.4244], ["Ga", 0.7631, 0.2708, 0.4121], ["Ga", 0.4878, 0.4759, 0.4161], ["Ga", 0.7506, 0.7843, 0.4223], ["P", 0.1342, 0.3652, 0.3823], ["P", 0.3725, 0.1088, 0.381], ["P", 0.1287, 0.8722, 0.3839], ["P", 0.3712, 0.6151, 0.3773], ["P", 0.6189, 0.3685, 0.3736], ["P", 0.8778, 0.1313, 0.3733], ["P", 0.616, 0.8787, 0.378], ["P", 0.8727, 0.6285, 0.3851], ["Ga", 0.0074, 0.255, 0.3351], ["Ga", 0.2407, 0.9941, 0.3376], ["Ga", 0.9999, 0.7536, 0.3402], ["Ga", 0.2461, 0.4942, 0.3361], ["Ga", 0.4933, 0.2388, 0.3358], ["Ga", 0.7474, 0.0, 0.3353], ["Ga", 0.4964, 0.7457, 0.3364], ["Ga", 0.7517, 0.5054, 0.3379], ["P", 0.125, 0.125, 0.2937], ["P", 0.375, 0.375, 0.2937], ["P", 0.125, 0.625, 0.2937], ["P", 0.375, 0.875, 0.2937], ["P", 0.625, 0.125, 0.2937], ["P", 0.875, 0.375, 0.2937], ["P", 0.625, 0.625, 0.2937], ["P", 0.875, 0.875, 0.2937], ["Ga", 0.0, 0.0, 0.2518], ["Ga", 0.25, 0.25, 0.2518], ["Ga", 0.0, 0.5, 0.2518], ["Ga", 0.25, 0.75, 0.2518], ["Ga", 0.5, 0.0, 0.2518], ["Ga", 0.75, 0.25, 0.2518], ["Ga", 0.5, 0.5, 0.2518], ["Ga", 0.75, 0.75, 0.2518], ["P", 0.125, 0.375, 0.2098], ["P", 0.375, 0.125, 0.2098], ["P", 0.125, 0.875, 0.2098], ["P", 0.375, 0.625, 0.2098], ["P", 0.625, 0.375, 0.2098], ["P", 0.875, 0.125, 0.2098], ["P", 0.625, 0.875, 0.2098], ["P", 0.875, 0.625, 0.2098], ["Ga", 0.0, 0.25, 0.1679], ["Ga", 0.25, 0.0, 0.1679], ["Ga", 0.0, 0.75, 0.1679], ["Ga", 0.25, 0.5, 0.1679], ["Ga", 0.5, 0.25, 0.1679], ["Ga", 0.75, 0.0, 0.1679], ["Ga", 0.5, 0.75, 0.1679], ["Ga", 0.75, 0.5, 0.1679], ["P", 0.125, 0.125, 0.1259], ["P", 0.375, 0.375, 0.1259], ["P", 0.125, 0.625, 0.1259], ["P", 0.375, 0.875, 0.1259], ["P", 0.625, 0.125, 0.1259], ["P", 0.875, 0.375, 0.1259], ["P", 0.625, 0.625, 0.1259], ["P", 0.875, 0.875, 0.1259], ["Ga", 0.0006, 0.9992, 0.0844], ["Ga", 0.2528, 0.249, 0.0821], ["Ga", 0.0033, 0.4926, 0.0832], ["Ga", 0.2505, 0.7508, 0.0854], ["Ga", 0.5005, 0.0046, 0.0806], ["Ga", 0.7492, 0.2525, 0.0833], ["Ga", 0.4999, 0.5015, 0.0843], ["Ga", 0.7485, 0.7536, 0.0815], ["P", 0.1289, 0.3693, 0.0381], ["P", 0.3757, 0.1312, 0.0353], ["P", 0.1268, 0.8722, 0.0438], ["P", 0.3797, 0.6346, 0.0441], ["P", 0.6186, 0.3757, 0.0402], ["P", 0.8886, 0.1366, 0.0414], ["P", 0.6184, 0.8779, 0.0349], ["P", 0.8833, 0.6232, 0.042], ["Ga", 0.0407, 0.2193, 0.9916], ["Ga", 0.2465, 0.9914, 0.9987], ["Ga", 0.0334, 0.7244, 0.0017], ["Ga", 0.2581, 0.5102, 0.0034], ["Ga", 0.4732, 0.2843, 0.9916], ["Ga", 0.7578, 0.0123, 0.0046], ["Ga", 0.4743, 0.7509, 0.9902], ["Ga", 0.7323, 0.5246, 0.0043], ["Y", 0.6785, 0.8821, 0.6617], ["O", 0.2645, 0.2001, 0.4839], ["Y", 0.5604, 0.8152, 0.861], ["O", 0.5631, 0.4019, 0.7065], ["O", 0.824, 0.3976, 0.523], ["O", 0.7627, 0.1778, 0.4597], ["Y", 0.1321, 0.0689, 0.5311], ["Y", 0.3406, 0.3286, 0.5979], ["O", 0.0662, 0.3264, 0.844], ["O", 0.3178, 0.6151, 0.6973], ["O", 0.3415, 0.8766, 0.9706], ["O", 0.8926, 0.0999, 0.8735], ["O", 0.0694, 0.4181, 0.4794], ["O", 0.5079, 0.8051, 0.5505], ["O", 0.0426, 0.5468, 0.6916], ["Y", 0.9612, 0.7625, 0.728], ["O", 0.731, 0.1309, 0.7915], ["O", 0.0974, 0.6536, 0.4433], ["Y", 0.3833, 0.8974, 0.5905], ["O", 0.1193, 0.0788, 0.9709], ["O", 0.4935, 0.0302, 0.8593], ["Y", 0.4945, 0.5411, 0.6673], ["O", 0.1674, 0.8, 0.7279], ["O", 0.253, 0.8078, 0.6323], ["O", 0.2991, 0.4795, 0.796], ["O", 0.9903, 0.9841, 0.7098], ["O", 0.6663, 0.4826, 0.6284], ["Y", 0.7704, 0.5457, 0.4814], ["Y", 0.7028, 0.7526, 0.5518], ["Y", 0.5415, 0.5119, 0.9376], ["O", 0.589, 0.1357, 0.7238], ["Y", 0.833, 0.1053, 0.5865], ["O", 0.5001, 0.4566, 0.8733], ["O", 0.771, 0.7592, 0.6155], ["Y", 0.9212, 0.4501, 0.7414], ["Y", 0.49, 0.6941, 0.4907], ["O", 0.0001, 0.5718, 0.6016], ["O", 0.5889, 0.5575, 0.4514], ["Y", 0.4567, 0.1566, 0.5172], ["O", 0.1037, 0.8668, 0.5325], ["O", 0.6539, 0.1493, 0.5429], ["O", 0.8669, 0.8999, 0.4433], ["Y", 0.9384, 0.2573, 0.4808], ["Y", 0.719, 0.0088, 0.4905], ["O", 0.1778, 0.3591, 0.5613], ["O", 0.8127, 0.6208, 0.7155], ["O", 0.7925, 0.0597, 0.953], ["O", 0.8808, 0.5719, 0.8683], ["O", 0.4753, 0.8875, 0.7503], ["O", 0.9978, 0.7715, 0.6529], ["O", 0.6675, 0.8833, 0.81], ["O", 0.8087, 0.2914, 0.714], ["O", 0.4864, 0.2469, 0.8036], ["Y", 0.2248, 0.2876, 0.8033], ["O", 0.386, 0.3687, 0.4446], ["O", 0.4204, 0.6685, 0.9413], ["O", 0.3161, 0.6034, 0.4817], ["O", 0.994, 0.8494, 0.7941], ["Y", 0.1066, 0.944, 0.6592], ["O", 0.9533, 0.7949, 0.9579], ["O", 0.9765, 0.1934, 0.5435], ["Y", 0.6971, 0.5112, 0.8462], ["O", 0.7606, 0.4686, 0.9498], ["Y", 0.5041, 0.2485, 0.8716], ["Y", 0.007, 0.7926, 0.4811], ["Y", 0.2445, 0.7449, 0.9231], ["O", 0.0162, 0.608, 0.7772], ["O", 0.3259, 0.0713, 0.5619], ["Y", 0.2633, 0.4163, 0.5005], ["O", 0.8882, 0.6877, 0.5202], ["Y", 0.6851, 0.2894, 0.6601], ["O", 0.7616, 0.8828, 0.7237], ["O", 0.486, 0.2469, 0.6372], ["O", 0.72, 0.3121, 0.8705], ["O", 0.8867, 0.8278, 0.8767], ["O", 0.5651, 0.2754, 0.9427], ["O", 0.5566, 0.7248, 0.6892], ["O", 0.108, 0.3644, 0.7535], ["O", 0.9656, 0.1044, 0.784], ["O", 0.186, 0.5837, 0.8784], ["O", 0.562, 0.6473, 0.8126], ["Y", 0.2914, 0.0142, 0.8639], ["O", 0.2921, 0.2404, 0.8764], ["Y", 0.1219, 0.9862, 0.7615], ["Y", 0.8254, 0.0876, 0.7276], ["O", 0.6391, 0.5703, 0.5333], ["Y", 0.6299, 0.3107, 0.7601], ["Y", 0.8521, 0.9623, 0.8241], ["O", 0.2526, 0.0769, 0.803], ["Y", 0.6577, 0.3865, 0.5629], ["O", 0.3804, 0.824, 0.4482], ["Y", 0.1888, 0.5495, 0.745], ["Y", 0.8508, 0.597, 0.6488], ["Y", 0.4427, 0.1071, 0.6814], ["Y", 0.1444, 0.3725, 0.8996], ["O", 0.4501, 0.3465, 0.5432], ["O", 0.3623, 0.7918, 0.8614], ["O", 0.4854, 0.9414, 0.6467], ["O", 0.0322, 0.0685, 0.4688], ["Y", 0.8233, 0.6723, 0.9225], ["O", 0.814, 0.929, 0.5478], ["O", 0.0189, 0.0007, 0.6012], ["Y", 0.7848, 0.2627, 0.9305], ["O", 0.1533, 0.6235, 0.975], ["O", 0.6467, 0.663, 0.8941], ["Y", 0.9797, 0.3955, 0.5673], ["Y", 0.6283, 0.7537, 0.7544], ["Y", 0.3773, 0.5858, 0.8423], ["Y", 0.971, 0.9714, 0.921], ["O", 0.2655, 0.0233, 0.6956], ["O", 0.859, 0.4001, 0.4364], ["Y", 0.9698, 0.8102, 0.5822], ["O", 0.1494, 0.9091, 0.896], ["O", 0.7495, 0.0755, 0.651], ["Y", 0.5434, 0.0446, 0.789], ["O", 0.3353, 0.5039, 0.6239], ["O", 0.6299, 0.6475, 0.9826], ["O", 0.8204, 0.3053, 0.6045], ["O", 0.9951, 0.293, 0.9421], ["O", 0.5272, 0.0284, 0.4714], ["Y", 0.3585, 0.8174, 0.7], ["Y", 0.0181, 0.686, 0.8393], ["Y", 0.1695, 0.6178, 0.6441], ["O", 0.7826, 0.4129, 0.7927], ["O", 0.6798, 0.7831, 0.4765], ["O", 0.3693, 0.4137, 0.9716], ["Y", 0.8839, 0.2478, 0.8268]]}, "definitions": "The barrier for holes is the channel's valence edge less the insulator's, and that for electrons is the insulator's conduction edge less the channel's. By our own rule, the glass's valence edge passes over one filled level for every 20 anions, which in oxides usually puts it 0.2 to 0.7 eV under the highest, and with nitrogen can put it further. Its conduction edge passes over up to as many empty levels that are spread over fewer than ten atoms.", "run_times": ["r²SCAN and HSE06 on the channel's crystal in our DFT code (8 atoms): 15 s on 16 vCPUs (AMD EPYC).", "melt, quench and vibrations of the glass with PET-MAD, 6 runs (100 atoms): 794 to 1,457 s each on 4 vCPUs (AMD EPYC, Intel Xeon).", "r²SCAN relaxation of the glass in our DFT code, 6 runs (100 atoms): 71 to 793 s each on 16 vCPUs (AMD EPYC, Intel Xeon).", "levels of the glass in our DFT code, once with HSE06 and twice with dielectric-dependent PBE0, 6 runs (100 atoms): 268 to 374 s each on 16 vCPUs (AMD EPYC, Intel Xeon).", "melt and quench of the insulator on the channel with PET-MAD, 10 runs (215 atoms): 525 to 1,135 s each on 16 vCPUs (AMD EPYC, Intel Xeon).", "r²SCAN relaxation of the stack in our DFT code, 10 runs (215 atoms): 149 to 387 s each on 16 vCPUs (AMD EPYC, Intel Xeon)."]}